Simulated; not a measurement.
{"formula": "CdS", "space_group": "P6_3mc", "property": "a dopant's or impurity's charge states, levels and formation energy", "of": {"defect": "Zn on Cd's site"}, "series": ["Guests on Cd's site in CdS (P6_3mc)", "Zn on Cd's site in different crystals"], "results": {"r²SCAN+rVV10": {"method": {"name": "r²SCAN+rVV10 supercell at one k-point, searched from several starting structures in PBEsol, corrected for its size, and set against HSE06's band edges, with the energies of the states that are stable or nearly so from a larger supercell of 96 atoms", "program": "VASP 6.6.1 for the supercells and the alignment of the band edges, and our DFT code for the host's permittivities, gap in HSE06 and competing phases, with our own scripts for the search, the relaxations and the size correction", "known_error": "As it's run here, against 16 measured levels of s and p elements on a site (12 in Si or Ge), this method was 0.09 eV off on average, or 7% of the gap (34% at worst), where guessing mid-gap is 31% off. That passed our mark. It gave no value for 2 more. The tests of the method as it's run here weren't blind: the calculation, and our rules for which values count, were refined after results on those cases had been seen, though nothing was fitted to them. Formation energies were checked only for 8 interstitial 3d metals in Si, and were 0.43 eV (16%) from measured ones on average, and mostly too low.", "formation_energies": "They are VASP's, all raised by 0.04 eV, which is our DFT code's difference from it on single points at a charge of 0, each with its own elements. That is because VASP's PAW files here are lighter."}, "values": {"host_band_gap_in_HSE06_eV": 2.23, "stable_charges": [0], "transition_levels": [], "formation_energy_with_fermi_level_at_valence_band_top_eV": {"+2": 0.73, "0": 0.11}, "formation_energy_with_fermi_level_in_mid_gap_eV": 0.11, "growth_for_these_energies": {"favours_the_defect": "most", "chemical_potentials_from_elements_at_0_K_eV": {"Zn": -0.38, "Cd": 0.0}, "in_equilibrium_with": ["solid ZnS from the Materials Project"]}}, "bader_charges": {"method": "Bader's partition of r²SCAN+rVV10's density in our DFT code, on VASP's structures and spins, in units of e. They are usually much smaller than formal charges.", "by_the_cell's_charge": {"0": {"guest": 0.98, "atom_that_it_replaces": 0.94, "nearest_neighbours": [{"element": "S", "count": 4, "mean_charge": -0.95, "in_the_perfect_crystal": -0.94}]}}}, "second_code": {"method": "Our DFT code repeated the stable states in r²SCAN+rVV10 as single points on VASP's structures and spins, with its own PAW files and its own energies of the elements. It then searched each for a lower electronic state, with the spin free and the atoms held. The structures, the band edges, any change in a larger supercell and any hydrogen-like estimate are taken from the first calculation, so those aren't checked.", "formation_energy_from_the_elements_in_mid_gap": {"VASP_eV": -0.31, "dft_eV": -0.27, "difference_as_percent": 14.5}, "search_by_charge": {"0": "It found no state more than 0.05 eV lower."}}}, "HSE06": {"method": {"name": "HSE06 supercell at one k-point, with the atoms relaxed from where r²SCAN+rVV10 left them after a search in PBEsol, and corrected for its size, with r²SCAN+rVV10's changes of energy in a larger supercell of 96 atoms", "program": "Our DFT code, after the semilocal runs in VASP 6.6.1, with our own scripts for the search, the relaxations and the size correction", "known_error": "As it's run here, against 18 measured levels of s and p elements on a site (13 in Si or Ge), this method was 0.08 eV off on average, or 9% of the gap (36% at worst), and mostly too high, where guessing mid-gap is 32% off. That passed our mark. The tests of the method as it's run here weren't blind: the calculation, and our rules for which values count, were refined after results on those cases had been seen, though nothing was fitted to them."}, "values": {"host_band_gap_eV": 2.23, "stable_charges": [0], "transition_levels": []}}, "DD-RSH-CAM": {"method": {"name": "DD-RSH-CAM supercell at one k-point, with the atoms relaxed from where r²SCAN+rVV10 left them after a search in PBEsol, and corrected for its size, with r²SCAN+rVV10's changes of energy in a larger supercell of 96 atoms", "program": "Our DFT code, after the semilocal runs in VASP 6.6.1, with our own scripts for the search, the relaxations and the size correction", "known_error": "As it's run here, against 16 measured levels of s and p elements on a site (13 in Si or Ge), this method was 0.10 eV off on average, or 10% of the gap (42% at worst), and mostly too high, where guessing mid-gap is 31% off. That passed our mark. It gave no value for 2 more. The tests of the method as it's run here weren't blind: the calculation, and our rules for which values count, were refined after results on those cases had been seen, though nothing was fitted to them."}, "values": {"host_band_gap_eV": 2.81, "stable_charges": [2, 0], "further_charges_may_be_stable": true, "transition_levels": [{"charges": "+2/0", "above_valence_band_eV": 0.16, "below_conduction_band_eV": 2.65}]}}}, "agreement": "The functionals r²SCAN+rVV10, HSE06 and DD-RSH-CAM disagree on whether this defect can turn positive (a donor level): in r²SCAN+rVV10 and HSE06 it is stable at a charge of 0; in DD-RSH-CAM at +2 and 0. A level counts here however deep it is, and needn't dope the crystal. Further charges may be stable in DD-RSH-CAM. No level has a value in two of them. These results aren't independent: the hybrids start from r²SCAN+rVV10's structures and spins, or from each other's, and try no other charge, and r²SCAN+rVV10 takes HSE06's band edges.", "formation_energy_from_the_elements_in_mid_gap": {"about": "The guest comes from its element at 0 K, and any atom that it replaces returns to its own, so no compound limits their chemical potentials. The Fermi level is in the middle of HSE06's gap, and each method has its own lowest charge there. The elements have r²SCAN's structures and magnetic orders in each method, but for weak moments and moves worth under 0.05 eV, and any change that r²SCAN found in a larger supercell is added in each. Unless it's noted otherwise, the r²SCAN and rev-vdW-DF2 values are VASP's, shifted by our DFT code's difference from it on single points in r²SCAN. The HSE06 value comes from the same code and supercells as its levels, with no dispersion forces. The rev-vdW-DF2 value comes from single points in VASP on r²SCAN's structures and spins, at each charge within 0.5 eV of the lowest in r²SCAN. HSE06's and rev-vdW-DF2's formation energies haven't been checked against measurements.", "r²SCAN+rVV10": {"program": "VASP, shifted towards our DFT code", "charge": 0, "energy_eV": -0.27}, "HSE06": {"program": "our DFT code", "charge": 0, "energy_eV": -0.38, "by_charge_with_fermi_level_at_valence_band_top_eV": {"0": -0.38}}, "rev-vdW-DF2": {"program": "VASP, shifted towards our DFT code", "charge": 0, "energy_eV": -0.38}, "agreement": {"on_the_sign": "they agree", "spread_eV": 0.11, "spread_as_percent_of_the_mean_size": 32}}, "explaining_quantities": {"about": "These are for the first supercell, and the charges that came out stable, except those whose energy is only an estimate. Each functional relaxes from the last one's structure, and stops once it's predicted to gain under 8 meV more (16 in r²SCAN, after its first step), so distances may be a few hundredths of an Å off its own minimum, or still the last one's. One k-point can split bonds that should be equal, by as much as 6% for a soft centre in a narrow gap, and so a splitting of that size doesn't show a real distortion. A guest's move off its site may be false too. Orbitals are Kohn–Sham ones at the supercell's one k-point, which misses the band edges, and count from that functional's own valence-band top with no correction for the cell's charge, so they aren't transition levels. The nearest atoms needn't all be bonded.", "host_band_edges_on_r²SCAN+rVV10's_structure_with_the_mean_potentials_aligned": {"r²SCAN+rVV10": {"valence_band_top_eV": 0.0, "conduction_band_bottom_eV": 1.6}, "HSE06": {"valence_band_top_eV": -0.38, "conduction_band_bottom_eV": 1.85}}, "host_static_permittivity_in_r²SCAN_principal_values": [8.5, 8.5, 9.1], "r²SCAN+rVV10": {"moments_and_shares": "within VASP's atomic spheres", "nearest_atoms_of_the_replaced_atom_Å": {"S": [2.53, 2.53, 2.53, 2.54]}, "by_charge": {"0": {"no_atom_moved_in_this_functional": true, "nearest_atoms_Å": {"S": [2.36, 2.36, 2.36, 2.37]}, "guest_off_its_site_Å": 0.02, "largest_move_of_a_host_atom_Å": 0.18, "the_cell's_moment_μB": 0, "highest_filled_orbital": {"eV": -0.18, "percent_on_the_guest": 1}, "lowest_empty_orbital": {"eV": 2.5, "percent_on_the_guest": 2}}}}, "HSE06": {"moments_and_shares": "Hirshfeld's and Voronoi's, in our DFT code", "nearest_atoms_of_the_replaced_atom_Å": {"S": [2.53, 2.53, 2.53, 2.54]}, "by_charge": {"0": {"no_atom_moved_in_this_functional": true, "nearest_atoms_Å": {"S": [2.36, 2.36, 2.36, 2.37]}, "guest_off_its_site_Å": 0.02, "largest_move_of_a_host_atom_Å": 0.18, "the_cell's_moment_μB": 0, "highest_filled_orbital": {"eV": -0.2, "percent_on_the_guest": 1}, "lowest_empty_orbital": {"eV": 3.15, "percent_on_the_guest": 2}}}}, "DD-RSH-CAM": {"moments_and_shares": "Hirshfeld's and Voronoi's, in our DFT code", "nearest_atoms_of_the_replaced_atom_Å": {"S": [2.53, 2.53, 2.53, 2.54]}, "by_charge": {"+2": {"nearest_atoms_Å": {"S": [2.26, 2.27, 2.43, 2.46]}, "guest_off_its_site_Å": 0.48, "largest_move_of_a_host_atom_Å": 1.07, "the_cell's_moment_μB": 0, "highest_filled_orbital": {"eV": -0.29, "percent_on_the_guest": 0}, "lowest_empty_orbital": {"eV": 3.46, "percent_on_the_guest": 1}}, "0": {"nearest_atoms_Å": {"S": [2.38, 2.38, 2.38, 2.39]}, "guest_off_its_site_Å": 0.01, "largest_move_of_a_host_atom_Å": 0.16, "the_cell's_moment_μB": 0, "highest_filled_orbital": {"eV": -0.2, "percent_on_the_guest": 0}, "lowest_empty_orbital": {"eV": 3.78, "percent_on_the_guest": 2}}}}}, "structure": {"host": {"relaxed_in": "r²SCAN+rVV10", "relaxed_by": "our DFT code", "cell": {"a": 4.144, "c": 6.736}, "sites": [["Cd", "2b", "1/3", "2/3", 0], ["S", "2b", "1/3", "2/3", 0.3768]], "starting_structure": "a measured one from the Crystallography Open Database"}, "defect_in_r²SCAN+rVV10": {"supercell_vectors_Å": [[8.287, 0.0, -6.736], [-4.144, 7.177, -6.736], [4.144, 7.177, 6.736]], "the_16_nearest_atoms_from_the_guest_by_charge_Å": {"0": [["S", 0.0, 2.23, -0.78], ["S", -1.93, -1.12, -0.78], ["S", 1.93, -1.12, -0.78], ["S", 0.02, 0.01, 2.37], ["Cd", -2.03, -1.17, 3.32], ["Cd", -2.03, -1.18, -3.34], ["Cd", 0.01, 2.37, 3.33], ["Cd", 2.06, -1.18, 3.32], ["Cd", 2.04, 3.54, 0.0], ["Cd", -4.09, -0.01, 0.0], ["Cd", 0.01, 2.37, -3.34], ["Cd", 2.04, -3.55, 0.0], ["Cd", -2.05, 3.54, -0.02], ["Cd", 2.06, -1.18, -3.34], ["Cd", 4.1, 0.0, -0.03], ["Cd", -2.05, -3.55, -0.03]]}}}, "notes": {"on all the methods": ["Charges from +2 to −2 were calculated, in a supercell of 48 atoms whose images lie 10.7 Å apart. There, at one mean-value k-point, away from Γ, VASP relaxed 24 defect structures with PBEsol, and then, with r²SCAN+rVV10, the best at each charge that the defect held. A relaxation stops, often at its first step in the second functional, once it is predicted to gain under 4 meV more in the first or 8 meV in the second (16 after its first step), and that gain is counted. One that runs out of steps may have up to 50 meV left. The size correction (after Kumagai and Oba) uses a static permittivity of 8.5 to 9.1 by axis. Of the structures in PBEsol, 4 began from random distortions, at a charge of 0. Where PBEsol left other forms near the best there, the lowest few were relaxed in r²SCAN+rVV10 too. Last, one in PBEsol began from the best structure of a nearby charge. That stage found no clearly lower state that is counted.", "An electron that might trap itself beside it wasn't sought.", "Only the nearest neighbours are listed, so longer bonds may be left out.", "Every value leaves out spin–orbit coupling, which in r²SCAN+rVV10 hardly changes the host's gap.", "The host was relaxed with its symmetry kept. On a coarser k-mesh that both codes took, VASP's gap with the supercell's PAW files differs from our DFT code's in HSE06 by −0.007 eV (−0.3%), and in DD-RSH-CAM by +0.011 eV (+0.4%).", "DD-RSH-CAM's share of exact exchange comes from the electronic permittivity in r²SCAN, and wasn't made self-consistent. Fitted to the screening in the random-phase approximation on r²SCAN's bands, its inverse range is 1.25 Å⁻¹.", "The search can still miss a lower structure. In 91 settled defects of a random sample, twelve further random starting structures at each charge that they held lowered the least energy at some Fermi level by over 0.1 eV in 11, in r²SCAN's first supercell. The median of those falls was 0.4 eV (17% of the gap), and the largest 1.9 eV. Counting unstable charges too, 27 of 424 states fell by over 0.1 eV. This record's values include no such further random structures.", "To scale any error here, 0.1 eV is 4.5% of this crystal's gap in HSE06. The tests and other runs of ours that the methods' notes cite mostly used earlier builds of the programs."], "on r²SCAN+rVV10": ["Aligned by the mean electrostatic potential, HSE06's valence-band top lies 0.38 eV below r²SCAN+rVV10's, and its conduction-band bottom 0.26 eV above r²SCAN+rVV10's, whose gap is 1.60 eV with the supercell's settings. Unless it is said below, a deep level stays put while those edges move, so its depth changes by that edge's shift.", "With r²SCAN+rVV10, VASP also relaxed the states that are stable or nearly so in a larger supercell, of 96 atoms whose images lie 13.5 Å apart, and corrected them likewise. That changed their energies by −0.02 eV at 0. The results include those changes, while the structures are the first cell's. Any other charge takes the change of the nearest one that was repeated. Counting from the valence-band top, the first cell alone gave no level in the gap.", "The defect is neutral at every Fermi level, with no level in the gap. No positive state was found to be stable in the gap (though the crossing (+2/0) lies only 0.31 eV inside the valence band).", "At a charge of 0, it has 4 S at 2.37 Å, where Cd had 4 S at 2.53 Å.", "At a charge of +2 it or the atoms near it can rearrange, but the best such structure that was found misses being stable by 0.62 eV where it comes nearest: it has 4 S at 2.24 to 2.44 Å, where Cd had 4 S at 2.53 Å, and lies 0.5 Å off the site, and 2 S atoms have moved 1.0 to 1.1 Å off their sites, and two S have formed a bond of 2.13 Å.", "The chemical potentials rest on energies at 0 K in r²SCAN+rVV10, by our DFT code, of the elements, the host and any competing phases, each relaxed within its symmetry and searched for lower magnetic states in small cells. Those phases were picked from lists of known and predicted crystals by earlier calculations and learned potentials' estimates, so one may have been missed. Unmeasured cells that seem to be only the host with a little of the guest weren't counted.", "The formation energy depends only on the difference between the two chemical potentials, and other pairs may give the same."], "on HSE06": ["Our DFT code then relaxed the perfect cell and two of the defect's structures in HSE06, on the same lattice but without dispersion forces. The perfect cell's atoms hardly moved. The valence-band top and the gap of 2.23 eV are HSE06's by our DFT code for the crystal's own cell, whose atoms were relaxed likewise, but on a k-mesh and with its symmetry kept. That hardly changed the gap.", "At each structure's end our DFT code searched for a lower electronic state, with the net spin free. The atoms were held in that search, so it can miss a state that is lower only once they have moved. For the states that count it found none more than 0.03 eV lower.", "With r²SCAN+rVV10, VASP also relaxed the states that are stable or nearly so in a larger supercell, of 96 atoms whose images lie 13.5 Å apart, and corrected them likewise. That changed their energies by −0.02 eV at 0. HSE06 wasn't run in that cell, and its energies at those charges are given the same changes. Any other charge takes the change of the nearest one that was repeated.", "The defect is neutral at every Fermi level, with no level found in the gap. No positive state was found to be stable in the gap (though the crossing (+2/0) lies only 0.16 eV inside the valence band). No negative state was found to be stable in the gap.", "Counting from the valence-band top, the study from r²SCAN+rVV10's energies, in the same gap, has no level in the gap.", "At a charge of 0, it has 4 S at 2.37 Å, where Cd had 4 S at 2.53 Å.", "At a charge of +2 it can rearrange, but the best such structure that was found misses being stable by 0.31 eV where it comes nearest: it has 4 S at 2.25 to 2.45 Å, where Cd had 4 S at 2.53 Å, and lies 0.5 Å off the site, and 2 S atoms have moved 1.0 to 1.1 Å off their sites, and two S have formed a bond of 2.12 Å.", "The defect's own relaxation in HSE06 gained 0.01 eV at +2 and 0.00 eV at 0."], "on DD-RSH-CAM": ["Our DFT code then relaxed the perfect cell and two of the defect's structures in DD-RSH-CAM, on the same lattice but without dispersion forces. The perfect cell's atoms hardly moved. The valence-band top and the gap of 2.81 eV are DD-RSH-CAM's by our DFT code for the crystal's own cell, whose atoms were relaxed likewise, but on a k-mesh and with its symmetry kept. That hardly changed the gap. DD-RSH-CAM's share of exact exchange falls from 100% at short range to 18% at long range, which is the inverse of the crystal's electronic permittivity, and is half way between at 0.4 Å.", "At each structure's end our DFT code searched for a lower electronic state, with the net spin free. The atoms were held in that search, so it can miss a state that is lower only once they have moved. For the states that count it found none more than 0.03 eV lower.", "With r²SCAN+rVV10, VASP also relaxed the states that are stable or nearly so in a larger supercell, of 96 atoms whose images lie 13.5 Å apart, and corrected them likewise. That changed their energies by −0.02 eV at 0. DD-RSH-CAM wasn't run in that cell, and its energies at those charges are given the same changes. Any other charge takes the change of the nearest one that was repeated.", "As the Fermi level rises through the gap, the defect's charge goes from +2 to 0. (+2/0) lies 0.16 eV above the valence-band top and 2.65 eV below the conduction-band bottom. It takes more than one electron at once, and there the charge +1 lies at most 0.16 eV higher (which is what a free hole adds to the charge of 0), so the size of any negative U isn't known. No negative state was found to be stable in the gap.", "Counting from the valence-band top, the study from r²SCAN+rVV10's energies, in HSE06's gap of 2.2 eV, has no level in the gap.", "At a charge of 0, it has 4 S at 2.38 Å, where Cd had 4 S at 2.53 Å. At a charge of +2, it has 4 S at 2.26 to 2.46 Å, where Cd had 4 S at 2.53 Å, and lies 0.5 Å off the site, and 2 S atoms have moved 1.0 to 1.1 Å off their sites, and two S have formed a bond of 2.11 Å.", "The defect's own relaxation in DD-RSH-CAM gained 0.02 eV at +2 and 0.01 eV at 0.", "That near the valence-band top, and at so high a charge, (+2/0) may not lie in the gap at all, given the error of the correction for the cell's size.", "This Zn has no valence electron left to give once the defect's charge is 0, so at +2 the further holes are on the host's atoms."]}, "run_times": ["HSE06 single point, with a search for lower states, in our DFT code (48 atoms): 164 s on 8 vCPUs (AMD EPYC).", "HSE06 relaxation, with a search for lower states, in our DFT code, 3 runs (48 atoms): 53 to 130 s each on 8 vCPUs (AMD EPYC).", "HSE06 band edges of the host in our DFT code (4 atoms): 5 s on 16 vCPUs (AMD EPYC).", "HSE06 relaxation of the host's own cell in our DFT code (4 atoms): 7 s on 8 vCPUs (AMD EPYC).", "DD-RSH-CAM single point, with a search for lower states, in our DFT code (48 atoms): 169 s on 8 vCPUs (AMD EPYC).", "DD-RSH-CAM relaxation, with a search for lower states, in our DFT code, 3 runs (48 atoms): 79 to 264 s each on 8 vCPUs (AMD EPYC).", "DD-RSH-CAM band edges of the host in our DFT code (4 atoms): 6 s on 16 vCPUs (AMD EPYC).", "DD-RSH-CAM relaxation of the host's own cell in our DFT code (4 atoms): 24 s on 8 vCPUs (Intel Xeon).", "HSE06 single point of a reference in our DFT code, 2 runs (2 atoms): 15 to 17 s each on 8 vCPUs (AMD EPYC).", "r²SCAN+rVV10 single point, with a search for lower states, in our DFT code, 2 runs (48 atoms): 30 to 54 s each on 8 vCPUs (AMD EPYC, Intel Xeon).", "r²SCAN+rVV10 single point of a reference in our DFT code, 2 runs (2 atoms): 4 s each on 8 vCPUs (AMD EPYC)."]}